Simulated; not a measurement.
{"formula": "SrIrPdGa2", "space_group": "P4/nmm", "property": "Bader charges", "method": {"name": "r²SCAN, with Bader's analysis of the density", "program": "our DFT code", "known_error": "In our tests on over 100 crystals, our DFT code's and VASP's mean charges of an element differed by 0.01 e in the median, and by about 0.3 e at most, in perchlorates, where our DFT code's match a calculation with all the electrons."}, "notes": ["Sites are numbered by element in the order of the structure's list, and are given only where an element's atoms differ by 0.05 e or more.", "A Bader charge is not an oxidation state: in a salt it's usually smaller, and in an alloy it also counts how the atoms share the space.", "Our own script averages the atoms' charges, and gives any maximum of the density on a bond between two like atoms of a non-metal or metalloid to those atoms.", "Electrons between the atoms, as in an electride, count as an atom's unless the density has a maximum there.", "The values leave out spin–orbit coupling."], "structure": {"origin_choice": 2, "cell": {"a": 4.375, "c": 10.136}, "sites": [["Sr", "2c", 0.25, 0.25, 0.2505], ["Ir", "2c", 0.25, 0.25, 0.6275], ["Pd", "2a", 0.75, 0.25, 0], ["Ga", "2b", 0.75, 0.25, 0.5], ["Ga", "2c", 0.25, 0.25, 0.8726]], "relaxed_in": "r²SCAN", "starting_structure": "a calculated one from the Open Quantum Materials Database"}, "values": {"mean_charges_e": {"Sr": 1.42, "Ir": -1.44, "Pd": -0.71, "Ga": 0.37}, "charges_of_unlike_sites_e": {"Ga1": 0.46, "Ga2": 0.28}, "mean_basin_volumes_Å3": {"Sr": 17.7, "Ir": 27.1, "Pd": 21.7, "Ga": 15.3}}, "ground_state": {"method": "r²SCAN", "program": "our DFT code", "energy_above_hull_meV_per_atom": 19, "magnetic_order": "none"}, "run_times": {"this_property": ["Our DFT code, r²SCAN single point with Bader charges (10 atoms, 486 k-points): 17 s on 4 vCPUs (AMD EPYC)."]}}